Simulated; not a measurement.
{"formula": "KLaUS4", "space_group": "Imma", "property": "magnetic ground state among collinear orders", "method": {"name": "r²SCAN+rVV10", "program": "dft", "known_error": "On compounds of Ce, Yb and the actinides in our tests, it told rightly whether a magnet has a net moment or is an antiferromagnet in 29 of 41, and gave moments to 30 of 43 that have no magnetic order. Its competing phases and elements may have used any of our builds. Put on one zero, their energies agreed within 0.13 meV per atom in nine of ten, but about one magnetic run in fifty ended in another state."}, "notes": ["The moments are spins alone, and a site's is that within a sphere whose radius is about 0.4 of its atom's shortest bond.", "A label such as S1 counts that element's sites, in the structure's order.", "The values with spin–orbit coupling rest on a further run, with no atom moved and the spins started along c. All the others leave it out. A small change in an actinide's spin doesn't show that the coupling matters little.", "A partly filled 5f shell has several states in r²SCAN, and a calculation can end in one that is up to 0.1 eV per atom above the lowest, with another gap and another ranking of the magnetic orders.", "The moments on uranium are the spins alone, without the orbital moment, which opposes the spin and is usually as large or larger. The real moments on uranium, and their order, may be quite different, or they may vanish.", "r²SCAN puts the filled 5f levels of uranium too high and the empty ones too low, so the real gap may be much wider than r²SCAN's.", "The ground state's two gaps alone don't show whether spin–orbit coupling has inverted the bands.", "With spin–orbit coupling a gap in r²SCAN+rVV10 is usually too narrow, unless the bands are inverted, so it needn't be nearer the real one than the gap without."], "caution": "Some of these results are doubtful; see the notes after them.", "values": {"magnetic_order": "antiferromagnetic", "kind_of_order_is_decided_in_this_method": true, "net_moment_μB_per_formula_unit": 0.0, "site_moments_μB": {"U": [1.93, -1.93], "S1": [0.04, -0.04], "S2": [0.03, -0.03]}, "with_spin_orbit": {"sizes_of_spin_moments_μB": {"U": 1.8}}, "without_it_on_the_same_k_points": {"sizes_of_spin_moments_μB": {"U": 1.93}}, "list_of_orders": [{"order": "the ground state's order (spins opposed in none of the U–U pairs at 4.17 Å and half at 7.45 Å)", "energy_meV_per_magnetic_atom": -3.7}, {"order": "parallel spins", "energy_meV_per_magnetic_atom": 0}, {"order": "spins opposed in none of the U–U pairs at 4.17 Å and all at 7.45 Å", "energy_meV_per_magnetic_atom": 1.8}, {"order": "spins opposed in half of the U–U pairs at 4.17 Å and half at 7.45 Å", "energy_meV_per_magnetic_atom": 3.1}, {"order": "spins opposed in all of the U–U pairs at 4.17 Å and half at 7.45 Å", "energy_meV_per_magnetic_atom": 8.8}]}, "structure": {"cell": {"a": 8.386, "b": 8.705, "c": 12.036}, "sites": [["K", "4e", 0, 0.25, 0.6288], ["La", "4a", 0, 0, 0], ["U", "4c", 0.25, 0.25, 0.25], ["S", "8h", 0, 0.0459, 0.2396], ["S", "8i", 0.2232, 0.25, 0.0269]], "relaxed_in": "r²SCAN+rVV10", "starting_structure": "a calculated one from the Alexandria database"}, "ground_state": {"method": "r²SCAN+rVV10", "program": "dft", "energy_above_hull_meV_per_atom": 121}, "notes_on_the_results": {"notes": ["By their coarse meshes of k-points, the list's energies can be several meV off.", "Spins are parallel out to 4.19 Å, and opposed in half of the U–U pairs at 7.43 Å and in none at 8.39 Å. The spins form alternating (011) layers, 7.1 Å apart.", "This is the lowest state found from eight collinear starts. The list's distances and energies, per U, are from rougher runs with fewer k-points, on the structure relaxed from parallel spins. With the two compared states relaxed and with the full k-points, this state lies 5.4 meV per U below parallel spins. The list leaves out further states, from +34 up."]}}